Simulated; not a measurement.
{"material": "amorphous Ga₁₇Te₇₇Se₆", "nominal_atomic_percent": {"Ga": 17.0, "Se": 6.0, "Te": 77.0}, "how_its_cells_were_made": "A learned potential (a NEP) cooled 6 melts of about 100 atoms (starting temperature 1200 K) at 0.7 K/ps, under 0.3 GPa, and another, PET-MAD, annealed them. VASP, in r²SCAN+rVV10 without spin, then relaxed each glass's atoms and volume at 0 K. The melts were cooled under a load, which was chosen to bring six trial glasses near their measured densities. So fast a quench leaves more disorder than a real glass has, and the composition may really crystallise or unmix.", "cell": "Number 5 of 6. One cell's values scatter about the glass's.", "atoms_in_the_cell": {"Ga": 16, "Se": 6, "Te": 75}, "structure": {"method": "A learned potential's quench, last relaxed in r²SCAN+rVV10 by our DFT code.", "cubic_cell_side_angstrom": 15.043, "positions_angstrom": {"Ga": [[11.91, 0.75, 2.28], [2.58, 2.76, 9.86], [4.45, 6.11, 7.78], [2.08, 3.99, 5.89], [5.35, 6.01, 3.98], [2.27, 4.95, 2.12], [1.24, 8.87, 8.72], [2.4, 8.29, 12.3], [1.7, 1.39, 13.09], [8.19, 6.17, 6.86], [8.75, 3.96, 12.5], [6.05, 4.84, 10.1], [10.28, 0.71, 14.01], [13.88, 14.03, 13.62], [10.77, 4.38, 0.09], [1.9, 14.31, 0.86]], "Se": [[6.65, 6.77, 8.73], [0.95, 3.06, 11.57], [1.17, 1.49, 0.38], [3.63, 5.07, 9.85], [4.07, 9.24, 10.8], [6.57, 4.87, 12.38]], "Te": [[5.68, 12.57, 5.03], [8.92, 14.84, 11.93], [11.22, 8.24, 13.83], [6.97, 7.69, 14.35], [10.72, 7.12, 6.75], [0.46, 13.49, 6.34], [4.19, 1.42, 2.93], [4.03, 13.81, 14.37], [12.78, 4.12, 3.75], [14.03, 14.5, 3.03], [10.19, 9.91, 4.22], [11.26, 8.88, 10.77], [0.43, 7.4, 10.75], [7.18, 7.57, 4.93], [4.38, 0.87, 10.43], [7.65, 11.14, 6.42], [0.74, 6.0, 6.9], [2.81, 10.76, 2.76], [10.15, 6.28, 1.76], [12.32, 9.52, 2.42], [6.74, 11.92, 8.93], [6.32, 0.12, 5.76], [2.84, 14.4, 7.42], [3.47, 6.6, 13.97], [8.07, 0.55, 3.68], [10.24, 14.04, 5.74], [14.17, 7.98, 3.84], [12.06, 6.01, 8.89], [6.18, 0.02, 1.61], [1.08, 14.0, 12.23], [14.45, 0.2, 10.04], [11.12, 5.08, 12.63], [1.15, 3.13, 3.63], [3.89, 11.64, 7.38], [8.66, 3.6, 6.83], [11.83, 1.5, 4.85], [13.86, 9.85, 11.38], [14.11, 9.64, 7.49], [1.41, 10.38, 13.68], [1.26, 5.09, 14.71], [12.73, 1.36, 13.35], [0.23, 8.89, 0.86], [11.83, 12.23, 4.32], [0.26, 10.25, 5.1], [9.43, 12.01, 9.83], [4.39, 3.5, 1.07], [8.15, 9.13, 1.38], [4.01, 10.79, 0.23], [7.54, 12.92, 14.06], [6.6, 4.88, 1.97], [14.66, 12.85, 0.84], [1.45, 2.07, 7.59], [4.41, 1.42, 13.13], [7.72, 9.16, 12.17], [2.87, 7.98, 6.81], [11.02, 10.93, 14.52], [13.93, 6.95, 14.51], [13.29, 4.06, 7.31], [9.99, 4.26, 3.62], [6.85, 2.62, 8.75], [10.63, 14.35, 8.53], [3.14, 7.11, 3.18], [5.95, 11.27, 12.43], [2.7, 13.51, 3.29], [8.74, 2.69, 14.83], [14.34, 12.71, 8.75], [12.39, 1.75, 8.74], [10.26, 9.78, 8.23], [10.23, 14.22, 1.07], [12.24, 12.32, 12.4], [6.87, 11.57, 1.45], [12.88, 2.95, 1.02], [4.72, 4.23, 5.93], [9.12, 2.21, 10.47], [2.39, 11.0, 9.84]]}}, "density": {"method": "The volume that VASP's r²SCAN+rVV10 gave after the learned potential's quench.", "known_error": "It was about 4% under the measured density in 32 chalcogenide glasses and films.", "g_per_cm3": 5.44}, "thermal_conductivity": {"method": "Calculated by the harmonic theory of Allen and Feldman, in r²SCAN+rVV10 without spin, by our plane-wave PAW DFT code. That relaxed the cell's atoms again at its volume, to 0.003 eV/Å, and found its force constants by perturbation theory, at 420 eV and Γ. They were interpolated to 4×4×4 wavevectors. The long-ranged forces of the Born charges are left out in this cell, and the levels there are smeared by 0.05 eV. A mode's diffusivity sums its couplings to the others by the heat flux, and we gave that sum's delta function a Gaussian's standard deviation of 0.3 meV, which is four spacings of the lower half of the modes. The modes have Bose–Einstein statistics, and the structure is frozen at every temperature. Anharmonicity, the long free paths of sound waves, any electrons' heat and a film's interfaces are left out.", "known_error": "It usually reads low, and it failed its check on changes. For about 35 chalcogenide glasses and films at room temperature, it gave a median of about 0.75 of the measured value, and 0.6 to 1.15 for eight in ten. Most bulk selenides read about 0.7, as did Ge₂Sb₂Te₅, the best-measured film, while one laboratory's films and two Te-rich glasses mostly read high. It followed the changes among bulk Ge–Ga–Se glasses, but among like tellurides it did worse than assuming none. Other temperatures are unchecked, and many such glasses soften or crystallise below 600 K.", "at_300_k_w_per_m_k": 0.125, "along_x_y_and_z_at_300_k_w_per_m_k": [0.118, 0.129, 0.127], "by_temperature_w_per_m_k": {"100 K": 0.118, "150 K": 0.122, "200 K": 0.124, "250 K": 0.124, "300 K": 0.125, "400 K": 0.125, "500 K": 0.125, "600 K": 0.125}, "notes_on_the_results": {"cautions": ["Its response to a field was very uneven, or off by over 10% by the program's estimate, so it was run again without the field."]}}, "run_times": ["r²SCAN+rVV10 relaxation, perturbation theory with a field and Allen–Feldman sums in our DFT code (97 atoms): 4,685 s on 16 vCPUs (AMD EPYC).", "r²SCAN+rVV10 relaxation, perturbation theory and Allen–Feldman sums in our DFT code (97 atoms): 3,422 s on 16 vCPUs (AMD EPYC)."]}